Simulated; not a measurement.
{"formula": "RbNa2BO3", "space_group": "Pmmn", "property": "point defect", "of": {"defect": "Rb on Na's site"}, "method": {"name": "r²SCAN supercell at one k-point, searched from several starting structures in PBEsol, relaxed in VASP, given its energies by single points in our DFT code, corrected for its size, and set against HSE06's band edges", "program": "VASP 6.6.1 for the supercells' structures, with our DFT code for their energies, our DFT code for the band edges and the permittivity, and pydefect 0.10.1 for the correction", "known_error": "This sort of defect wasn't checked systematically, but donors' levels deeper than 0.1 eV were 0.4 eV from measured ones on average, and anion vacancies' 0.6 eV; formation energies were 0.5 eV off for Schottky and Frenkel pairs, nearly all in halides, and a like calculation of neutral oxygen vacancies was 0.8 eV off. All those tests but the oxygen vacancies' had VASP's energies for the supercells, and not our DFT code's. The cells weren't relaxed again in our DFT code, which would usually change the energies only slightly."}, "notes": ["Charges from +2 to −2 were calculated, in a supercell of 56 atoms whose images lie 10.0 Å apart. There, at one mean-value k-point, away from Γ, VASP relaxed 15 defect structures with PBEsol, and then, with r²SCAN, the best at each charge that the defect held. A relaxation stops, often at its first step in the second functional, once it is predicted to gain under 4 meV more in the first or 8 meV in the second, and that gain is counted. One that runs out of steps may have up to 50 meV left. The size correction (after Kumagai and Oba) uses a static permittivity of 6.0 to 7.1 by axis.", "O₂ is taken as no richer than at 1000 K and 1 bar, and all else is at 0 K.", "The remaining notes are on the crystal's structure and ground state.", "The gap in r²SCAN is typically 20 to 30% too narrow, by our tests."], "caution": "Some of these results are doubtful; see the notes after them.", "values": {"host_band_gap_eV": 4.85, "stable_charges": [0], "transition_levels": [], "formation_energy_with_fermi_level_at_valence_band_top_eV": {"0": 0.81, "-1": 6.42}, "formation_energy_with_fermi_level_in_mid_gap_eV": 0.81, "growth_for_these_energies": {"favours_the_defect": "most", "chemical_potentials_from_elements_at_0_K_eV": {"Rb": -1.15, "Na": -1.48}, "in_equilibrium_with": ["solid Rb₃BO₃ (structure by analogy)"]}, "opposite_growth": {"chemical_potentials_from_elements_at_0_K_eV": {"Rb": -1.47, "Na": -1.48}, "in_equilibrium_with": ["solid Na₃BO₃ from the Materials Project"], "adds_to_formation_energy_eV": 0.32}}, "structure": {"origin_choice": 2, "cell": {"a": 5.668, "b": 6.084, "c": 5.526}, "sites": [["Rb", "2a", 0.25, 0.25, 0.1104], ["Na", "4e", 0.25, 0.5187, 0.6343], ["B", "2b", 0.25, 0.75, 0.2133], ["O", "2b", 0.25, 0.75, 0.9639], ["O", "4f", 0.5398, 0.25, 0.655]], "relaxed_in": "r²SCAN", "starting_structure": "a measured one from the Crystallography Open Database"}, "ground_state": {"method": "r²SCAN", "program": "our DFT code", "energy_above_hull_meV_per_atom": 0, "magnetic_order": "none"}, "notes_on_the_results": {"notes": ["Aligned by the mean electrostatic potential, HSE06's valence-band top lies 0.83 eV below r²SCAN's, and its conduction-band bottom 0.16 eV above r²SCAN's, whose gap is 3.86 eV with the supercell's settings. Unless it is said below, a deep level stays put while those edges move, so its depth changes by that edge's shift.", "The formation energies and levels are from single points in our DFT code with r²SCAN, at the same k-point, on the structures that VASP relaxed: the perfect cell's and the defect's at charges of 0, −1 and −2, and also as the trapped hole distorts it. The elements' energies are our DFT code's too, as the chemical potentials are. The structures, the spins, the orbitals that decide which states count and the relaxation that follows a capture are VASP's. So are r²SCAN's own gap and band edges above, and the energy by which the perfect crystal traps a carrier, which therefore compares only roughly with the energies here.", "At a charge of 0, it has 5 O at 2.63 to 2.73 Å, 1 Na at 2.97 Å, 1 B at 3.00 Å and 1 Rb at 3.19 Å, where Na had 5 O at 2.30 to 2.44 Å, 1 B at 2.72 Å, 1 Na at 2.81 Å and 1 Rb at 3.10 Å. At a charge of +1 the defect has the localised hole. It is shared by two O, which close from 2.37 to 2.19 Å and hold 44% of its orbital each.", "The following capture's numbers are only for information, and aren't settled, since the energy of one of its two charges isn't. At a charge of +1 the defect can capture an electron from the conduction-band bottom, which frees 4.15 eV. The atoms then move, by 3.0 amu^½ Å in mass-weighted distance, and give 1.18 eV to phonons, so the emission peaks at 2.97 eV. Of that relaxation, 0.50 eV is the correction for the cell's size, mostly for the ions' polarisation beyond it. The motion and its forces are only those within the cell. By the forces that set off that motion, the phonons' mean energy is 84 meV, and so the Huang–Rhys factor is 14. That makes the band 0.74 eV wide at half its height in the cold, and 0.77 eV at 300 K. The two states' parabolas cross 1.9 eV up, which is the classical barrier to capture without light. Any error in HSE06's gap passes into these energies.", "A hole traps itself beside it by 0.71 eV, and in the perfect crystal by 0.66 eV, both by VASP, so the defect hardly binds it, and the energy and levels at a charge of +1 aren't counted.", "These numbers aren't settled, and are only for information. With the Fermi level at the valence-band top, the formation energy came out at 0.11 eV at a charge of +1. A localised carrier's energy is from an orbital of the distorted cell without it, and moves with its band edge from r²SCAN to HSE06. Counted from the valence-band top, the runs put the level (+1/0) at 0.70 eV.", "With the Fermi level at the valence-band top, the formation energy is 12.53 eV at a charge of −2. By these runs that charge is never stable, and in a larger cell the defect may not keep it.", "At a charge of −1, where it isn't stable, the last carriers may be the band's own, which only so small a cell holds near the defect. An electron that might trap itself beside it wasn't sought. Only the nearest neighbours are listed, so longer bonds may be left out. HSE06 often makes so wide a gap too narrow, by a few tenths of an eV or, in the widest, by over 2 eV, so levels may lie further from one edge or both than is given, and one just inside the true gap may be missed. The edges' error also passes into the formation energies of charged states, and of those with a shallow or localised carrier."]}, "run_times": {"this_property": ["Our DFT code, r²SCAN single point (14 atoms, 54 k-points): 8 s on 4 vCPUs (AMD EPYC).", "Our DFT code, HSE06 single point (14 atoms, 36 k-points): 22 s on 16 vCPUs (AMD EPYC).", "Our DFT code, r²SCAN single point with band energies (14 atoms, 108 k-points, bands at 4 k-points): 9 s on 4 vCPUs (AMD EPYC).", "Our DFT code, r²SCAN DFPT Γ-point phonons, permittivity and Born charges with their ground state (14 atoms, 54 k-points, further k-points of its own for the field's response): 25 s on 16 vCPUs (AMD EPYC).", "pydefect, finite-size charge corrections, 22 runs: 2 to 3 s each on 4 vCPUs (AMD EPYC), summing to 60 s.", "Our DFT code, r²SCAN single point, 5 runs (56 atoms, 1 k-point): from 19 s to 37 s (spin-polarised, charged cell) on 4 vCPUs (Intel Xeon), summing to 2.0 min.", "Our DFT code, r²SCAN single point with band energies (14 atoms, 108 k-points, bands at 14 k-points): 14 s on 4 vCPUs (Intel Xeon).", "Its runs, timed or not, include those on the perfect crystal, and any on an element, but not those behind its hull of competing phases."]}}